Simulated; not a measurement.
{"formula": "LaTa3O9", "space_group": "P2_1/m", "property": "dielectric response", "method": {"name": "r²SCAN perturbation theory, at 0 K", "program": "dft"}, "notes": ["The indices and the reflectance, at normal incidence, hold well below the gap and above the vibrations, and the polarisability is by Clausius and Mossotti's relation. A single permittivity is a mean over directions, and the single index and the reflectance follow from the mean electronic permittivity. The principal indices are listed lowest first, and the birefringence is their spread.", "Tensors have x along a and y in the plane of a and b, and a Born tensor is that of the atom at its site's listed position, with a row for each direction of the field. An element's sites are numbered in the structure's order.", "The listed frequencies are harmonic, at Γ and transverse, with each degenerate set given once, and a negative one is imaginary. Stability away from Γ wasn't calculated.", "The values leave out spin–orbit coupling.", "The remaining notes are on the crystal's structure and ground state.", "In a wide-gap oxide of Ti, V, Nb, Ta, Mo or W, the gap in r²SCAN is typically 0 to 15% below the measured edge of absorption, by our tests."], "caution": "Some of these results are doubtful; see the notes after them.", "structure": {"cell": {"a": 5.489, "b": 7.6, "c": 8.212, "beta": 92.32}, "sites": [["La", "2e", 0.0332, 0.25, 0.4348], ["Ta", "2a", 0, 0, 0], ["Ta", "4f", 0.4751, 0.0068, 0.6999], ["O", "2e", 0.0785, 0.25, 0.9875], ["O", "2e", 0.3637, 0.25, 0.6641], ["O", "2e", 0.449, 0.25, 0.3121], ["O", "4f", 0.1595, 0.5504, 0.7888], ["O", "4f", 0.27, 0.535, 0.4682], ["O", "4f", 0.3126, 0.5449, 0.1237]], "relaxed_in": "r²SCAN", "starting_structure": "a calculated one from the Alexandria database"}, "values": {"static_permittivity": null, "electronic_permittivity": 4.87, "ionic_permittivity": null, "refractive_index": 2.21, "principal_refractive_indices": [2.132, 2.205, 2.278], "birefringence": 0.146, "reflectance_below_the_gap": 0.141, "electronic_polarisability_Å3_per_formula_unit": 23.0, "static_permittivity_tensor": null, "electronic_permittivity_tensor": [[4.84, 0, 0.08], [0, 5.19, 0], [0.08, 0, 4.57]], "born_charges_e": [{"site": "La", "mean": 4.38, "tensor": [[5.2, 0, 0.49], [0, 4.35, 0], [0.26, 0, 3.58]]}, {"site": "Ta1", "mean": 8.33, "tensor": [[7.7, -1.27, -0.89], [1.31, 9.3, 0.05], [1.41, 0.11, 7.98]]}, {"site": "Ta2", "mean": 6.8, "tensor": [[6.57, 0.18, 0.42], [-1.01, 7.45, -0.37], [-0.42, -0.11, 6.39]]}, {"site": "O1", "mean": -3.3, "tensor": [[-1.41, 0, 0.18], [0, -7.05, 0], [-0.17, 0, -1.44]]}, {"site": "O2", "mean": -2.97, "tensor": [[-1.76, 0, -0.48], [0, -5.52, 0], [-0.41, 0, -1.63]]}, {"site": "O3", "mean": -2.93, "tensor": [[-1.97, 0, 0.27], [0, -5.48, 0], [0.42, 0, -1.33]]}, {"site": "O4", "mean": -2.99, "tensor": [[-3.83, 0.28, 1.73], [0.42, -1.76, 0.35], [1.56, 0.35, -3.38]]}, {"site": "O5", "mean": -2.77, "tensor": [[-2.95, 0.24, 0.36], [0.19, -2.23, -0.34], [0.68, -0.26, -3.14]]}, {"site": "O6", "mean": -2.79, "tensor": [[-3.68, -0.1, -2.31], [0.01, -1.26, 0.11], [-2.58, 0.05, -3.44]]}], "infrared_active_frequencies_cm-1": [-63, 64, 87, 102, 115, 130, 132, 151, 166, 174, 176, 195, 198, 217, 233, 237, 251, 301, 315, 316, 322, 324, 331, 337, 368, 372, 386, 420, 444, 457, 471, 480, 546, 574, 584, 625, 675, 822, 879], "permittivity_that_each_adds": null, "other_optical_frequencies_cm-1": [72, 80, 121, 139, 143, 163, 166, 188, 200, 202, 241, 249, 270, 283, 302, 321, 337, 341, 354, 359, 386, 407, 408, 446, 448, 466, 478, 536, 579, 611, 633, 660, 693, 874, 941, 963], "highest_polar_longitudinal_frequency_cm-1": 939}, "ground_state": {"method": "r²SCAN", "program": "dft", "energy_above_hull_meV_per_atom": 0, "magnetic_order": "none"}, "notes_on_the_results": {"notes": ["The static permittivity is too unsure to count as a result. A vibration at Γ is imaginary, at 63i cm⁻¹, so in r²SCAN the crystal would distort, unless zero-point motion or heat holds it. The ions' response holds only at a minimum. Moving the atoms along the vibration at 63i cm⁻¹ would lower the space group to P2_1. From the electrons and the real vibrations alone, the static permittivity would be 75.9 along b, and from 30.1 to 36.2 in the plane of a and c, with a mean of 47.4. That leaves out a polar vibration that came out imaginary or at zero, so a real crystal's value may be far higher for a field along that vibration's dipole.", "The lowest optical vibration's kinetic energy is 88% Ta, and the highest one's 99% O.", "By site, the lowest vibration's kinetic energy is 78% Ta1.", "The structure's symmetry forbids piezoelectricity."], "on_the_method": {"known_error": "In our tests against measurements, in r²SCAN, electronic permittivities under 5, in transition metals' compounds, were typically 10% off (4 crystals)."}}, "run_times": {"this_property": ["r²SCAN DFPT Γ-point phonons, permittivity and Born charges with their ground state (26 atoms, 24 k-points, further k-points of its own for the field's response): 81 s on 16 vCPUs (AMD EPYC)."]}}